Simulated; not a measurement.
{"formula": "Bi2VO5", "space_group": "Ama2", "property": "Bader charges", "method": {"name": "r²SCAN+U (U = 1 eV on V), with Bader's analysis of the density", "program": "our DFT code", "known_error": "In our tests on over 100 crystals, our DFT code's and VASP's mean charges of an element differed by 0.01 e in the median, and by about 0.3 e at most, in perchlorates, where our DFT code's match a calculation with all the electrons."}, "notes": ["Sites are numbered by element in the order of the structure's list, and are given only where an element's atoms differ by 0.05 e or more.", "A Bader charge is not an oxidation state: in a salt it's usually smaller, and in an alloy it also counts how the atoms share the space.", "Our own script averages the atoms' charges, and gives any maximum of the density on a bond between two like atoms of a non-metal or metalloid to those atoms.", "The values leave out spin–orbit coupling.", "The remaining notes are on the crystal's structure and ground state.", "r²SCAN+U can choose the wrong magnetic order, or give one to a crystal that really has none.", "A U can give moments to a compound with one d electron that really has none, as it does the metal SrVO₃, and VO₂, whose ions really pair.", "With a U, an order of the d orbitals can distort a crystal far more than it really does."], "caution": "The crystal's structure or ground state is in some doubt; see the notes after the results.", "values": {"mean_charges_e": {"Bi": 1.97, "V": 2.1, "O": -1.21}, "charges_of_unlike_sites_e": {"Bi1": 1.93, "Bi2": 1.97, "Bi3": 1.99, "Bi4": 2.03, "Bi5": 1.94, "Bi6": 1.94, "O1": -1.22, "O2": -1.22, "O3": -1.26, "O4": -1.25, "O5": -1.25, "O6": -1.25, "O7": -1.08, "O8": -1.01, "O9": -1.14, "O10": -1.27, "O11": -1.17, "O12": -1.27}, "mean_basin_volumes_Å3": {"Bi": 18.4, "V": 8.5, "O": 13.4}}, "structure": {"cell": {"a": 5.407, "b": 15.204, "c": 16.37}, "sites": [["Bi", "4b", 0.25, 0.0754, 0], ["Bi", "4b", 0.25, 0.0792, 0.3237], ["Bi", "4b", 0.25, 0.1043, 0.6643], ["Bi", "4b", 0.25, 0.412, 0.6656], ["Bi", "4b", 0.25, 0.4143, 0.3231], ["Bi", "4b", 0.25, 0.4181, 0.9978], ["V", "4b", 0.25, 0.2494, 0.4999], ["V", "4b", 0.25, 0.2525, 0.8414], ["V", "4b", 0.25, 0.2641, 0.1622], ["O", "4a", 0, 0, 0.0823], ["O", "4a", 0, 0, 0.2404], ["O", "4a", 0, 0, 0.4023], ["O", "4a", 0, 0, 0.5685], ["O", "4a", 0, 0, 0.7539], ["O", "4a", 0, 0, 0.9208], ["O", "4b", 0.25, 0.1542, 0.1646], ["O", "4b", 0.25, 0.3552, 0.5173], ["O", "4b", 0.25, 0.3567, 0.7985], ["O", "8c", 0.0032, 0.1979, 0.577], ["O", "8c", 0.0026, 0.2452, 0.4102], ["O", "8c", 0.0073, 0.3059, 0.2413]], "relaxed_in": "r²SCAN+U (U = 1 eV on V)", "starting_structure": "a calculated one from the Materials Project"}, "ground_state": {"method": "r²SCAN+U", "program": "our DFT code", "energy_above_hull_meV_per_atom": 112, "magnetic_order": "ferromagnetic", "kind_of_order_is_decided_in_this_method": false}, "notes_on_the_results": {"notes": ["The remaining notes are on the crystal's structure and ground state.", "The crystal's relaxation began in space group Cmcm with 48 atoms in the primitive cell, and didn't keep that symmetry.", "The magnetic order is undecided, since an order that lay near or below parallel spins in rougher runs has no final run on this structure.", "The ground state's band edges weren't searched for again with spin–orbit coupling, so its gap with that may be too wide."]}, "run_times": {"this_property": ["Our DFT code, r²SCAN+U single point with Bader charges (48 atoms, 64 k-points, spin-polarised): 3.9 min on 16 vCPUs (AMD EPYC)."]}}